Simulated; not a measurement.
{"formula": "PbGe5Br12", "space_group": "C2/m", "property": "Bader charges", "method": {"name": "r²SCAN+rVV10, with Bader's analysis of the density", "program": "our DFT code", "known_error": "In our tests on over 100 crystals, our DFT code's and VASP's mean charges of an element differed by 0.01 e in the median, and by about 0.3 e at most, in perchlorates, where our DFT code's match a calculation with all the electrons."}, "notes": ["A Bader charge is not an oxidation state: in a salt it's usually smaller, and in an alloy it also counts how the atoms share the space.", "Our own script averages the atoms' charges, and gives any maximum of the density on a bond between two like atoms of a non-metal or metalloid to those atoms.", "The values leave out spin–orbit coupling.", "The remaining notes are on the crystal's structure and ground state.", "Without spin–orbit coupling, the gap in r²SCAN+rVV10 of a halide of Tl or Pb is typically about 10% too narrow."], "values": {"mean_charges_e": {"Pb": 1.17, "Ge": 0.99, "Br": -0.51}, "mean_basin_volumes_Å3": {"Pb": 24.5, "Ge": 17.7, "Br": 35.5}}, "structure": {"cell": {"a": 7.019, "b": 12.157, "c": 12.895, "beta": 100.47}, "sites": [["Pb", "2a", 0, 0, 0], ["Ge", "2d", 0, 0.5, 0.5], ["Ge", "4g", 0, 0.3333, 0], ["Ge", "4h", 0, 0.1666, 0.5], ["Br", "4i", 0.1252, 0, 0.3739], ["Br", "4i", 0.3127, 0, 0.868], ["Br", "8j", 0.125, 0.333, 0.3759], ["Br", "8j", 0.2224, 0.1784, 0.1319]], "relaxed_in": "r²SCAN+rVV10", "starting_structure": "a calculated one from the Alexandria database"}, "ground_state": {"method": "r²SCAN+rVV10", "program": "our DFT code", "energy_above_hull_meV_per_atom": 25, "magnetic_order": "none"}, "run_times": {"this_property": ["Our DFT code, r²SCAN+rVV10 single point with Bader charges (18 atoms, 75 k-points): 19 s on 16 vCPUs (Intel Xeon)."]}}